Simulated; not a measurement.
{"formula": "KBr", "space_group": "Fm-3m", "property": "the optical frequencies, with the atoms that move in each", "method": {"name": "lattice dynamics at Γ, starting from the crystal as relaxed in HSE06", "program": "our DFT code", "run_in": "HSE06", "as_run": ["Our DFT code calculated the vibrations at Γ by perturbation theory in HSE06, for the relaxed crystal."], "in_general": "The harmonic frequencies at the zone centre of the primitive cell are calculated in the ground state's own method and magnetic order, for a metal or an insulator. They leave out the longitudinal shift, anharmonicity and the rest of the zone, so they can't show that a crystal is stable. Against 15 or more crystals' measurements, r²SCAN's and HSE06's highest frequency was typically 2 or 3% off, more if soft. Our DFT code gives the force constants, or VASP the forces on displaced atoms, from which our own scripts take them. The scripts impose the crystal's symmetry and the acoustic sum rule, and find the modes."}, "notes": ["Our DFT code calculated the vibrations at Γ by perturbation theory in HSE06, for the relaxed crystal."], "structure": {"cell": {"a": 6.664}, "sites": [["K", "4a", 0, 0, 0], ["Br", "4b", 0.5, 0.5, 0.5]], "relaxed_in": "HSE06", "starting_structure": "a measured one from the Crystallography Open Database"}, "values": {"lowest_optical_vibration_at_Γ_in_cm⁻¹": 105, "highest_vibration_at_Γ_without_the_longitudinal_shift_in_cm⁻¹": 105}, "notes_on_the_results": {"notes": ["Optical vibrations at Γ in cm⁻¹: 105 (×3). Its kinetic energy is 67% K and 33% Br. In a polar crystal these are the transverse frequencies.", "Each element's frequency in cm⁻¹, if one of its atoms moved in every primitive cell, all in step, with the other atoms held, as a root mean square over sites and directions: K 86 and Br 60. The root mean square of all the frequencies at Γ, with the three acoustic ones as zero, is 74 cm⁻¹."]}, "run_times": {"this_calculation": ["Our DFT code, HSE06 DFPT Γ-point phonons with their ground state (2 atoms, 5×5×5 k-mesh): 55 s on 16 vCPUs (Intel Xeon)."]}}